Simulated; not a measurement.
{"formula": "VCrRuGa", "space_group": "F-43m", "property": "magnetic moments under pressure", "method": {"name": "r²SCAN, from cells of slightly less and more volume with the shape and atoms relaxed, at 0 K", "program": "dft", "known_error": "In our tests of r²SCAN on three strongly magnetic metals, the net moment's fall with pressure was within 12% of the measured one in two of them, but three times too small in YFe₂, and in 29 crystals whose d ln m/d ln V was 1 or more, another meta-GGA found no magnetic order in half, and typically differed by a factor of two in the rest."}, "notes": ["r²SCAN can give V, Cr or Mn moments that are too large, or that the real metal lacks, and may then make it far too soft. In one test, on ten metals in which a third or more of the atoms were of those elements and had at least 1 μB, three bulk moduli were 24 to 43% below the measured ones, and the rest within 18%.", "The remaining notes are on the crystal's structure and ground state.", "r²SCAN puts the magnetic metals Cr, Fe and Co too low in energy beside many of their compounds, so one that has been made can seem unstable, most of all where that element is among its competing phases.", "r²SCAN can give a metal moments that are too large, or that the real one lacks, and can choose the wrong order."], "values": {"log_moment_slope_with_log_volume": 1.59, "hydrostatic_bulk_modulus_GPa": 187}, "structure": {"cell": {"a": 5.991}, "sites": [["V", "4a", 0, 0, 0], ["Cr", "4c", 0.25, 0.25, 0.25], ["Ru", "4d", 0.75, 0.75, 0.75], ["Ga", "4b", 0.5, 0.5, 0.5]], "relaxed_in": "r²SCAN", "starting_structure": "a calculated one from the Open Quantum Materials Database"}, "ground_state": {"method": "r²SCAN", "program": "dft", "energy_above_hull_meV_per_atom": 13, "magnetic_order": "ferrimagnetic"}, "notes_on_the_results": {"notes": ["With 2% less and more volume (steps of 0.02 in ln V), and the shape and atoms relaxed, in the same magnetic order, the pressure changes by +3.94 and −3.56 GPa, which is a bulk modulus of 187 GPa.", "The integral of the spin density's size, which is 1.15 μB per atom, changes by −3.15% when squeezed and by +3.21% when stretched, so d ln m/d ln V is 1.59. The net moment changes by −0.002 and +0.001 μB per formula unit."]}, "run_times": {"this_property": ["r²SCAN relaxation in a fixed cell, 3 runs (4 atoms, 16×16×16 k-mesh, spin-polarised, 1 step): 6 to 12 s each on 16 vCPUs, summing to 27 s."]}}